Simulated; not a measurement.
{"formula": "C8H12Br2O4", "space_group": "P2_1/c", "property": "point defect", "of": {"defect": "Cl on O's site", "site": ["O", "4e", 0.4451, 0.1373, 0.2637]}, "method": {"name": "r²SCAN+rVV10 supercell at one k-point, searched from several starting structures in PBEsol, corrected for its size, and set against HSE06's band edges", "program": "VASP 6.6.1, with our DFT code for the band edges and the permittivity, and pydefect 0.10.1 for the correction"}, "notes": ["Only the nearest neighbours are listed, so longer bonds may be left out.", "The remaining notes are on the crystal's structure and ground state.", "In a crystal of molecules, the gap in r²SCAN+rVV10 was typically 35 to 45% narrower than by G₀W₀ in our tests."], "caution": "Some of these results are doubtful; see the notes after them.", "values": {"stable_charges": null, "transition_levels": null, "formation_energy_with_fermi_level_at_valence_band_top_eV": null, "formation_energy_with_fermi_level_in_mid_gap_eV": null}, "structure": {"cell": {"a": 4.365, "b": 11.834, "c": 10.459, "beta": 90.84}, "sites": [["C", "4e", 0.0575, 0.0017, 0.3161], ["C", "4e", 0.0706, 0.0411, 0.4532], ["C", "4e", 0.2302, 0.0796, 0.2286], ["C", "4e", 0.2939, 0.1398, 0.0171], ["H", "4e", 0.0561, 0.6211, 0.0456], ["H", "4e", 0.1754, 0.0119, 0.7186], ["H", "4e", 0.1817, 0.124, 0.9256], ["H", "4e", 0.3072, 0.0609, 0.4805], ["H", "4e", 0.2836, 0.2291, 0.0417], ["H", "4e", 0.5322, 0.1122, 0.0167], ["O", "4e", 0.1243, 0.0745, 0.1089], ["O", "4e", 0.4451, 0.1373, 0.2637], ["Br", "4e", 0.2585, 0.6476, 0.7928]], "relaxed_in": "r²SCAN+rVV10", "starting_structure": "a measured one from the Crystallography Open Database"}, "ground_state": {"method": "r²SCAN+rVV10", "program": "our DFT code", "energy_above_hull_meV_per_atom": 206, "magnetic_order": "none"}, "notes_on_the_results": {"notes": ["Charges from +1 to −1 were calculated, in a supercell of 104 atoms whose images lie 8.7 Å apart. There, at one mean-value k-point, away from Γ, VASP relaxed ten defect structures with PBEsol, and then, with r²SCAN+rVV10, the best at each charge that the defect held. A relaxation stops, often at its first step in the second functional, once it is predicted to gain under 4 meV more in the first or 8 meV in the second, and that gain is counted. One that runs out of steps may have up to 50 meV left. The size correction (after Kumagai and Oba) uses a static permittivity of 2.8 to 3.4 by axis. Of two sites it is on the one that is lowest at a charge of +1, by 0.26 eV in PBEsol. Its other charges were started only there, and on another site its levels may differ.", "The band edges are HSE06's, by our DFT code, 5.7 eV apart. Aligned by the mean electrostatic potential, HSE06's valence-band top lies 0.69 eV below r²SCAN+rVV10's, and its conduction-band bottom 0.52 eV above r²SCAN+rVV10's, whose gap is 4.48 eV with the supercell's settings. Unless it is said below, a deep level stays put while those edges move, so its depth changes by that edge's shift.", "The defect's levels aren't settled, since at a charge of −1 the whole cell rearranged. Started from the same rearrangement, the perfect supercell gains nothing that matters in PBEsol, so the rearrangement is the defect's own, and reaches too far for this cell.", "The study goes on without counting those runs of the defect, so none of the numbers below is settled. That leaves no calculated state at a charge of −1, though one there may be stable. It may lie far lower, so any formation energy below may be far too high, and any charge beyond those that were calculated is a guess. As the Fermi level rises through the gap, the defect's charge goes from +1 to 0. (+1/0) lies 2.25 eV above the valence-band top and 3.44 eV below the conduction-band bottom. A missing state could only deepen the donor level.", "At a charge of +1, it has 1 C at 1.67 Å, where O had 1 C at 1.21 Å. At a charge of 0, with one unpaired electron and 74% of the atoms' spin on one C and one Br, it has 1 C at 1.72 Å, where O had 1 C at 1.21 Å, and lies 0.3 Å off the site.", "Formation energy, not settled: 1.57 eV with the Fermi level in mid-gap (−0.68 eV at the valence-band top and 1.57 eV at the conduction-band bottom), with chemical potentials, counted from the elements at 0 K, of −1.20 eV for Cl and −2.67 eV for O, in equilibrium with elemental C, Cl₂ gas at 1000 K and 1 bar, solid CH₄ from the Materials Project, solid (H₃O)Br from the Materials Project and solid (H₃O)Br·2H₂O from the Materials Project. By these energies the crystal can't form from Br₂, H₂ and O₂ at 1000 K and 1 bar (−1.08 eV for Br, −0.71 eV for H and −1.10 eV for O), so, of the growths that its competing phases allow, the one that needs the least of those gases is taken, whether or not it is the best. Where the energy is below zero, the defect would form until it had moved the Fermi level. These energies put the crystal 206 meV per atom above its competing phases of other formulas, so it is taken as level with them, which narrows the chemical potentials' range or fixes them.", "At a charge of +1 the defect can capture an electron from the conduction-band bottom, which frees 3.44 eV. Its luminescence isn't settled, since its levels aren't, so these numbers are only for information. The atoms then move, by 4.0 amu^½ Å in mass-weighted distance, and give 0.74 eV to phonons, so the emission peaks at 2.70 eV. Of that relaxation, 0.11 eV is the correction for the cell's size, mostly for the ions' polarisation beyond it. The motion and its forces are only those within the cell. By the forces that set off that motion, the phonons' mean energy is 108 meV, and so the Huang–Rhys factor is 6.9. That makes the band 0.66 eV wide at half its height in the cold, and 0.67 eV at 300 K. The two states' parabolas cross 2.5 eV up, which is the classical barrier to capture without light. Any error in HSE06's gap passes into these energies.", "At a charge of −1 at least one starting structure didn't settle, or rearranged the whole cell, and is left out.", "These further numbers aren't settled. A state at a charge of −1 isn't counted, since the whole cell rearranged. If it is counted, then by r²SCAN+rVV10's own states, at +1, 0 and −1, (0/−1) lies 1.91 eV below the conduction-band bottom.", "The remaining notes are on the crystal's structure and ground state.", "Its volume ends 7% smaller than in the measured structure from which it began. The calculation leaves out thermal and zero-point expansion."], "on_the_method": {"known_error": "Twenty donors' levels were 0.15 eV from measured ones on average, but the seven deeper than 0.1 eV were 0.4 off and the worst 1.4; formation energies were 0.5 eV off for Schottky and Frenkel pairs, nearly all in halides, and a like calculation of neutral oxygen vacancies was 0.8 eV off."}}, "run_times": {"this_property": ["Our DFT code, r²SCAN single point, 2 runs (52 atoms): 7 s (20 k-points) and 10 s (84 k-points) on 16 vCPUs (AMD EPYC).", "Our DFT code, r²SCAN single point with band energies, 4 runs (52 atoms): from 6 s (20 k-points, bands at 10 k-points) to 22 s (20 k-points, bands at 58 k-points) on 16 vCPUs (AMD EPYC), summing to 52 s.", "Our DFT code, HSE06 single point with band energies (52 atoms, 12 k-points, bands at 2 k-points): 2.1 min on 16 vCPUs (AMD EPYC).", "Our DFT code, r²SCAN DFPT Γ-point phonons, permittivity and Born charges with their ground state (52 atoms, 20 k-points): 21 min on 16 vCPUs (Intel Xeon).", "pydefect, finite-size charge corrections, 11 runs: 2 to 3 s each on 4 vCPUs, summing to 25 s.", "Its runs, timed or not, include those on the perfect crystal, and any on an element, but not those behind its hull of competing phases."]}}